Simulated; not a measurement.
{"formula": "MgIrGe", "space_group": "P-62m", "property": "relaxed structure and formation energy", "method": {"name": "r²SCAN", "program": "our DFT code", "known_error": "On alloys and other crystals with few anions or none in our tests, it missed measured formation enthalpies by 0.05 eV per atom and volumes by 1.5% on average. Its competing phases and elements may have used any of our builds. Put on one zero, their energies agreed within 0.13 meV per atom in nine of ten, but about one magnetic run in fifty ended in another state."}, "notes": ["A learned potential took the relaxation's first steps, and DFT finished it. No distortion of lower symmetry was looked for, except any that an order of spins or orbitals brings, so the crystal may be unstable against one.", "The values with spin–orbit coupling rest on a further run, with no atom moved. All the others leave it out. In our tests on six compounds, our DFT code and VASP differed by 0.01 eV per atom on average in the coupling's effect on the formation energy.", "The hull is built from a list of measured and predicted phases of these elements, in the same method. Most of those were relaxed by a learned potential and then loosely by DFT, which in a few left the potential's cell as it was.", "In our tests the cohesive energies of 22 transition metals missed by 0.4 eV per atom on average, and a compound carries its elements' errors in proportion.", "The states at the Fermi level are averaged over about 0.1 eV.", "A label such as Ge1 counts that element's sites, in the structure's order.", "The formation energy is relative to hcp Mg, fcc Ir and diamond Ge."], "values": {"formation_energy_eV_per_atom": -0.468, "energy_above_hull_meV_per_atom": 63, "cohesive_energy_eV_per_atom": 4.71, "band_gap_eV": 0.0, "states_at_fermi_level_per_eV_per_atom": 0.27, "unenhanced_sommerfeld_coefficient_mJ_per_K2_per_mol_of_atoms": 0.64, "density_g_per_cm3": 10.07, "volume_Å3_per_atom": 15.9, "magnetic_order": "none", "formation_energy_with_spin_orbit_eV_per_atom": -0.455, "band_gap_with_spin_orbit_eV": 0.0, "states_at_fermi_level_with_spin_orbit_per_eV_per_atom": 0.28, "dimensions_of_bonding": 3, "is_polar": false, "nearest_neighbours_Å": {"Ir–Ge": 2.5, "Mg–Ge": 2.71}, "neighbours": {"Mg": "5 Ge (1 at 2.71 and 4 at 2.75 Å) and 6 Ir (2 at 2.91 and 4 at 3.04 Å)", "Ir": "4 Ge (2 at 2.50 and 2 at 2.54 Å), 2 Ir at 2.90 Å and 6 Mg (2 at 2.91 and 4 at 3.04 Å)", "Ge1": "6 Ir at 2.54 Å and 3 Mg at 2.71 Å", "Ge2": "3 Ir at 2.50 Å and 6 Mg at 2.75 Å"}, "shortest_distances_of_other_pairs_Å": {"Mg–Mg": 3.45, "Ge–Ge": 3.8}, "lowest_mixture_of_other_formulas": [{"formula": "Mg2IrGe", "space_group": "P6_3/mmc", "share_of_atoms": 0.444, "formation_energy_eV_per_atom": -0.527, "structure_is_from": "OQMD"}, {"formula": "Mg4Ir7Ge6", "space_group": "Im-3m", "share_of_atoms": 0.42, "formation_energy_eV_per_atom": -0.48, "structure_is_from": "Alexandria"}, {"formula": "MgIr4Ge6", "space_group": "I-42m", "share_of_atoms": 0.136, "formation_energy_eV_per_atom": -0.372, "structure_is_by_analogy": true}], "energy_above_that_mixture_meV_per_atom": 19}, "structure": {"cell": {"a": 6.585, "c": 3.81}, "sites": [["Mg", "3f", 0.4109, 0, 0], ["Ir", "3g", 0.7457, 0, 0.5], ["Ge", "1a", 0, 0, 0], ["Ge", "2d", "1/3", "2/3", 0.5]], "relaxed_in": "r²SCAN", "before_relaxation": {"source": "a calculated one from the Alexandria database", "space_group": "P-62m", "cell": {"a": 6.626, "c": 3.868}, "sites": [["Mg", "3f", 0.4129, 0, 0], ["Ir", "3g", 0.7452, 0, 0.5], ["Ge", "1a", 0, 0, 0], ["Ge", "2d", "1/3", "2/3", 0.5]]}}, "notes_on_the_results": {"notes": ["The crystal lies 63 meV per atom above another structure of this formula, one from OQMD in space group Pnma. That structure has a formation energy of −0.531 eV per atom and 16.3 Å³ per atom, and is listed with 12 atoms in its primitive cell. On its own mesh of k-points, that structure's gap is zero in r²SCAN.", "No lower state came from starting with parallel spins."]}, "run_times": {"relaxation_and_ground_state": ["The learned potential PET-MAD, first guess at the structure, which DFT may not use (9 atoms): 11 s on 4 vCPUs (AMD EPYC).", "Our DFT code, r²SCAN single point, 5 runs (9 atoms): from 11 s (243 k-points, light settings) to 27 s (243 k-points, spin-polarised, light settings) on 4 vCPUs (Intel Xeon), summing to 1.7 min.", "Our DFT code, r²SCAN relaxation (9 atoms, 360 k-points, 6 steps): 27 s on 4 vCPUs (Intel Xeon).", "Our DFT code, r²SCAN relaxation (9 atoms, 832 k-points, 5 steps): 6 s on 16 vCPUs (AMD EPYC).", "Our DFT code, r²SCAN single point with band energies (9 atoms, 360 k-points, bands at 144 k-points): 47 s on 4 vCPUs (Intel Xeon).", "Our DFT code, r²SCAN single point with density of states (9 atoms, 200 k-points, 1,600-point k-mesh for the density of states): 32 s on 4 vCPUs (Intel Xeon).", "Our DFT code, r²SCAN+SOC single point with density of states (9 atoms, 200 k-points, 1,600-point k-mesh for the density of states): 33 s on 16 vCPUs (Intel Xeon).", "Together these used 25 vCPU-minutes."]}}